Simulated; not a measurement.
{"material": "an amorphous solid of 49.3% PbO, 50.7% SiO₂ by moles", "nominal_atomic_percent": {"O": 60.12, "Pb": 19.65, "Si": 20.23}, "how_its_cells_were_made": "The learned potential PET-MAD-S 1.6 cooled 6 melts of about 99 atoms (starting temperature 3600 to 4400 K) at 78 to 96 K/ps, with its pressure corrected to DFT's, to 45% of their starting temperature, and then to 300 K in a few ps. VASP, in r²SCAN+rVV10 without spin, then relaxed each glass's atoms and volume at 0 K. Springs kept the hot anions from pairing. So fast a quench leaves more disorder than a real glass has, and the composition may really crystallise or unmix.", "cells": 6, "density": {"method": "The volume that VASP's r²SCAN+rVV10 gave after the learned potential's quench.", "known_error": "It was 4% from the measured density (root mean square) in 45 oxide glasses and dense films.", "g_per_cm3": 5.79}, "thermal_conductivity": {"method": "Calculated by the harmonic theory of Allen and Feldman, in r²SCAN+rVV10 without spin, by our plane-wave PAW DFT code. That relaxed each cell's atoms again at its volume, to 0.003 eV/Å, and found its force constants by perturbation theory, at 500 eV and Γ. They were interpolated to 4×4×4 wavevectors, with the long-ranged forces of the Born charges. A mode's diffusivity sums its couplings to the others by the heat flux, and we gave that sum's delta function a Gaussian's standard deviation of 1.1 to 1.2 meV, which is four spacings of the lower half of the modes. The modes have Bose–Einstein statistics, and the structure is frozen at every temperature. Anharmonicity, the long free paths of sound waves, any electrons' heat and a film's interfaces are left out.", "known_error": "It usually reads low, and it failed its check on films. For about 55 bulk oxide glasses at room temperature, it gave a median 0.8 of the measured value, and 0.65 to 1.1 for eight in ten. About a quarter of those were measured as diffusivities, which we multiplied by our own heat capacities. For 19 oxide and nitride films the median was 0.8 too, but that range was 0.5 to 1.6, and it predicted the changes between one laboratory's films no better than assuming none. In–Zn and In–Ga–Zn oxides read 0.45 to 0.75, and no oxide of Hf or Zr could be checked. Other temperatures are nearly unchecked, and the cold values can be much lower still, as Si₃N₄'s was at 100 K.", "numerical_tests": "In tests on three to fourteen oxide cells each, other k-points, a higher cutoff or HSE06 moved the value at 300 K by under 2%. Twice the atoms moved Al₂O₃'s by 2%, and SiO₂'s by −1 ± 8%. VASP's force constants, with our own sum, agreed within 3% in two cells.", "cautions": ["Some of these results are doubtful; see the notes after them."], "at_300_k_w_per_m_k": 0.423, "its_standard_error_over_the_cells": 0.01, "by_cell_at_300_k_w_per_m_k": {"1": 0.487, "2": 0.414, "3": 0.407, "4": 0.431, "5": 0.41, "6": 0.39}, "thermal_diffusivity_at_300_k_mm2_per_s": 0.232, "by_temperature_w_per_m_k": {"100 K": 0.249, "150 K": 0.316, "200 K": 0.363, "250 K": 0.397, "300 K": 0.423, "400 K": 0.459, "500 K": 0.481, "600 K": 0.496}, "notes_on_the_results": {"cautions": ["In cells 2, 3 and 5, some interpolated modes away from Γ are imaginary, and are left out."]}}, "minimum_thermal_conductivity": {"method": "Cahill and Pohl's formula, for comparison, with the speeds of sound from Voigt's averages of VASP's r²SCAN+rVV10 elastic constants. For those a learned potential proposed how the ions follow a strain.", "known_error": "For about 75 oxides and nitrides, the value at 300 K was a median 1.0 times the measured one, and 0.7 to 1.6 for eight in ten. Such cells' Young's moduli average about a fifth under the measured ones, so the speeds are probably a tenth low.", "longitudinal_and_transverse_speeds_km_per_s": [3.1, 1.68], "at_300_k_w_per_m_k": 0.54, "at_high_temperature_w_per_m_k": 0.56}, "thermodynamics": {"method": "Our harmonic sums over the same r²SCAN+rVV10 modes of our DFT code, at constant volume.", "known_error": "They weren't checked against measurements. They leave out anharmonicity, expansion, the glass transition and the configurational entropy.", "heat_capacity_j_per_g_k": {"100 K": 0.16, "150 K": 0.213, "200 K": 0.255, "250 K": 0.288, "300 K": 0.314, "400 K": 0.353, "500 K": 0.379, "600 K": 0.395}, "vibrational_entropy_at_300_k_j_per_k_and_mole_of_atoms": 23.1, "zero_point_energy_mev_per_atom": 77.5}, "vibrations": {"method": "Our sums over the same harmonic r²SCAN+rVV10 modes and Allen–Feldman diffusivities of our DFT code, with the cells pooled. A participation ratio is 1 where all atoms share a mode's energy equally.", "known_error": "They weren't checked against measurements. In four cells of various glasses, VASP's wavenumbers agreed within about 5 cm⁻¹ (root mean square). So small a cell describes the lowest band poorly, and overstates a localised mode's participation ratio.", "columns": ["per cent of the modes", "their mean diffusivity in mm²/s", "per cent of the conductivity at 300 K", "their mean participation ratio at Γ", "per cent of the infrared intensity at Γ, by the Born charges of every cell"], "by_wavenumber_per_cm": {"0 to 100": [19.8, 0.295, 35.3, 0.18, 1.5], "100 to 200": [15.0, 0.247, 21.6, 0.38, 7.0], "200 to 300": [11.2, 0.233, 14.2, 0.34, 4.5], "300 to 400": [10.8, 0.206, 10.8, 0.32, 4.7], "400 to 500": [11.6, 0.222, 10.8, 0.35, 13.0], "500 to 600": [5.3, 0.148, 2.9, 0.26, 3.3], "600 to 700": [3.1, 0.077, 0.7, 0.19, 1.9], "700 to 800": [3.5, 0.078, 0.6, 0.14, 4.0], "800 to 900": [4.7, 0.064, 0.5, 0.09, 13.8], "900 to 1000": [8.3, 0.145, 1.6, 0.15, 30.6], "1000 to 1100": [5.9, 0.19, 1.2, 0.13, 13.8], "1100 to 1200": [0.8, 0.046, 0.0, 0.04, 1.9]}}, "dielectric_response": {"method": "Perturbation theory in r²SCAN+rVV10 by our DFT code, on a shifted 2×2×2 mesh, with the ions' part from the harmonic modes at Γ. One soft mode can dominate that part in a cell, so these are medians over every cell.", "known_error": "These weren't themselves checked against measurements. In 356 oxide cells both constants were a median 2% above those of a method in VASP, whose static constant erred by about 25% against measured oxides. That one was 1.6 to 1.8 times too high for five of nine films with much La or Zr, and only 0.4 to 0.6 of the four highest measured constants, those of Nb₂O₅, SrTa₂O₆, LaLuO₃ and a bismuth borate.", "electronic_dielectric_constant": 3.52, "static_dielectric_constant": 13.0, "mean_born_charges_e": {"O": -2.05, "Pb": 2.86, "Si": 3.33}}, "run_times": ["r²SCAN+rVV10 relaxation, perturbation theory with a field and Allen–Feldman sums in our DFT code, 6 runs (98 to 100 atoms): 481 to 784 s each on 16 vCPUs (AMD EPYC)."]}